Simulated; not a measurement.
{"formula": "BP", "space_group": "F-43m", "property": "the band gap in LAK, TASK, mTASK or HLE17, semilocal stand-ins for a hybrid", "method": {"name": "a meta-GGA made for gaps, starting from the crystal as relaxed in r²SCAN", "program": "VASP 6.6.1", "settings": {"functional": "TASK"}, "run_in": "TASK", "in_general": "Each meta-GGA is self-consistent on the ground state's structure and magnetic order, without spin–orbit coupling. In our tests against measured gaps, mean errors for s–p semiconductors and wide-gap insulators were: TASK +0.1 and −0.5 eV, mTASK +0.4 and +0.5, LAK −0.2 and −2.4, HLE17 −0.3 and −1.7, and r²SCAN −0.6 and −2.5. All were low for oxides with empty d shells, and TASK averaged −0.7 in oxides and fluorides. VASP gives the levels, and our own scripts find the band edges. Any check in GPAW calls Libxc through a wrapper of our own for LAK and HLE17, and makes some of its PAW files afresh."}, "values": {"band_gap_in_TASK_in_eV": 1.48, "excess_of_the_least_direct_gap_over_the_band_gap_in_TASK_in_eV": 2.07}, "structure": {"cell": {"a": 4.537}, "sites": [["B", "4a", 0, 0, 0], ["P", "4c", 0.25, 0.25, 0.25]], "relaxed_in": "r²SCAN", "starting_structure": "a measured one from the Crystallography Open Database"}, "notes_on_the_results": {"notes": ["Band gap in TASK, by VASP, on the structure that r²SCAN gave: 1.48 eV, indirect, from Γ to a point near k = (0.82, 0, 0). The least direct gap is 3.55 eV, at Γ. Here k is in the reciprocal axes of the conventional cell.", "Band gap in r²SCAN itself, by our DFT code in the ground state: 1.41 eV, indirect, from Γ to a point near k = (0.83, 0, 0)."]}, "run_times": {"this_calculation": ["VASP, TASK ground state and band-edge search (2 atoms, 7×7×7 k-mesh): 25 s on 16 vCPUs (Intel Xeon)."]}}